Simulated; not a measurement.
{"material": "R-3m LiPb(11-20) on Pnma Fe₃C(010)", "family": "joints between two conductors", "design": {"substrate": "Fe3C", "film": "LiPb", "fit": 1}, "method": "One abrupt interface between two stoichiometric slabs in vacuum, at 0 K, with the film strained to the substrate. Indices are on the axes of each space group's standard setting. Each crystal was relaxed beforehand in r²SCAN+rVV10 in VASP. The learned potential PET-MAD ranked its faces and endings, and with D3 chose the arrangement, and but for magnetic metals and some other magnets set the film's thinning and inner displacements and each slab's far face, which DFT holds as they are. r²SCAN+rVV10 in our DFT code (PAW, 480 eV, dipole correction) relaxed up to 6 Å on each side of the interface, and the same atoms of each slab alone, for up to three pairs of endings. The values are those of the pair with the highest work of separation less the cost of its two cuts, which is the potential's less what the bare slabs gain in DFT.", "check_against_measurements": {"summary": "The works were compared with published values for 30 pairs. The 6 pairs of solid elements, whose values rest on estimated surface energies, were 0.27 J/m² off (root mean square), but the 24 of a metal on a carbide, nitride or boride, mostly measured as liquid drops and then raised by 28% (the median by which the solid metals' calculated surface energies exceed their liquids' measured surface tensions), were 1.3 J/m² too high on average, and their differences hardly beat predicting none (1.15 against 1.26 J/m²). The work functions of 41 faces, nearly all of elements, were 0.31 eV off, and 0.11 eV too low on average. Works between other compounds, and the distance, are unchecked. About a fifth of the library was added after this comparison: most of its magnets, ordered alloys and semimetals, every crystal of over 24 atoms, and those with Pr, Nd or a noble gas.", "properties": {"work of separation": {"bar": "missed, with an error in a change of 1.18 J/m², against a bar of 0.45 and 1.44 for predicting no change", "least_change_taken_as_resolved": "1.45 J/m²"}, "contact potential": {"bar": "missed, with an error in a change of 0.41 eV, against a bar of 0.30 and 0.82 for predicting no change", "least_change_taken_as_resolved": "0.45 eV"}}}, "warnings": ["r²SCAN often makes a magnetic metal's moments too large, as it may Fe₃C's.", "Nothing tests how far the two crystals would react in time, or whether this interface could be grown. Other faces, endings or oxygen contents can give very different values."], "substrate": {"formula": "Fe3C", "space_group": "Pnma", "lattice_lengths_A": [5.168, 6.52, 4.538], "face": "(010)", "cells_in_the_ending": 1, "outer_planes_before_relaxing": "Fe₂, Fe₂ at 0.8 Å, Fe₂C₂ at 2.0 Å", "on_the_relaxed_bare_face": "each element's outermost atom lies at a depth of 0.0 Å for Fe and 2.1 Å for C", "bare_work_function_eV": 4.38}, "film": {"formula": "LiPb", "space_group": "R-3m", "lattice_lengths_A": [4.973, 4.973, 6.115], "face": "(11-20)", "cells_in_the_ending": 1, "outer_planes_before_relaxing": "LiPb, LiPb at 2.5 Å", "on_the_relaxed_bare_face": "each element's outermost atom lies at a depth of 0.0 Å for Li and 0.0 Å for Pb", "note": "The lattice lengths are the unstrained crystal's, and the bare levels the strained film's.", "bare_work_function_eV": 3.76}, "fit": "4 cells of LiPb(11-20) on 3 of Fe₃C(010), with [1-102] along [100], in 70.4 Å² and 136 atoms; the film is strained by +3.6% and −3.3% in the plane and +0.1% along its normal", "values": {"work_of_separation_J_per_m2": 2.09, "shortest_distance_across_A": 2.7, "contact_potential_eV": -0.61}, "standard_errors": {"work_of_separation_J_per_m2": 0.34, "contact_potential_eV": 0.09, "shortest_distance_across_A": 0.22}, "definitions": {"work_of_separation_J_per_m2": "The energy to part the interface into two relaxed slabs, with the film still strained.", "shortest_distance_across_A": "The shortest distance between an atom of the substrate and one of the film.", "contact_potential_eV": "The film's work function less the substrate's, on the bare faces that join.", "standard_errors": "Rough allowances for tied endings, a field in a slab, charge in r²SCAN's bands or a semimetal's gap on the k-mesh. They aren't statistical, and leave out the method's own error."}, "search": ["the learned potential PET-MAD, with D3's dispersion, relaxed 30 placings of 3 pairs of endings, and has a work of separation of 2.66 J/m² for this one", "Fe₃C ends, before relaxing and in one cell of its face, in Fe₂, Fe₂ at 0.8 Å, Fe₂C₂ at 2.0 Å", "LiPb ends, before relaxing and in one cell of its face, in LiPb, LiPb at 2.5 Å", "the potential has no spin, and was given Cr in place of Fe", "in the search, magnetic Fe₃C kept its bulk's structure throughout"], "other_endings": ["in the same DFT with Fe₃C ending in Fe₂C₂, Fe₂ at 1.2 Å, Fe₂ at 2.0 Å, which ranks 0.03 J/m² behind: contact potential −0.44 eV and work of separation 1.42 J/m², with a bare work function of 4.20 eV for Fe₃C and Li–C nearest across (its joined cell's furthest atom, of Li, moved 1.07 Å)", "in the same DFT with Fe₃C ending in Fe₂, Fe₂C₂ at 1.2 Å, Fe₂ at 2.5 Å, which ranks 0.13 J/m² behind: contact potential −0.45 eV and work of separation 2.05 J/m², with a bare work function of 4.22 eV for Fe₃C and Li–Fe nearest across (its joined cell's furthest atom, of Li, moved 0.92 Å)", "another pair of endings ties with the first, in this ranking or in the potential's alone, so its values could have come first"], "bonding": "shortest distance across 2.70 Å (Li–Fe, the film's atom first); contacts within 1.17 times their covalent radii and 0.7 Å of both atoms' shortest: Li–Fe 15.6 per nm² at 2.70–2.96 Å, Pb–Fe 19.9 per nm² at 2.70–3.21 Å", "magnetism": ["bulk Fe₃C is ferromagnetic, with 2.4 to 2.5 µB on Fe and 7.0 µB for each formula unit, which came lowest from 7 collinear starts in VASP's r²SCAN before it was relaxed, by 139 meV for each magnetic atom; longer and non-collinear orders weren't tried, and the real crystal's may differ", "in our DFT code's spheres, which differ from VASP's, its magnetic atoms nearest the interface have 2.4 to 2.9 µB on Fe, against 2.5 to 3.0 µB on Fe at the bare face; inside the slab they have 2.3 to 2.5 µB on Fe", "with spins started as in the bulk, the joined cell has 172.6 µB, and its parts 173.8"], "moments_of_the_structures_atoms_bohr_magnetons": [2.67, 2.67, -0.21, -0.21, 2.36, 2.36, 2.25, 2.25, 2.45, 2.45, -0.17, -0.17, 2.32, 2.32, 2.3, 2.3, 2.45, 2.45, -0.17, -0.17, 2.27, 2.3, 2.28, 2.3, 2.4, 2.35, -0.17, -0.16, 2.51, 2.49, 2.86, 2.85, 2.68, 2.67, -0.22, -0.21, 2.36, 2.36, 2.25, 2.25, 2.45, 2.46, -0.17, -0.17, 2.32, 2.32, 2.31, 2.29, 2.46, 2.46, -0.17, -0.17, 2.28, 2.32, 2.22, 2.23, 2.41, 2.39, -0.17, -0.17, 2.53, 2.36, 2.85, 2.84, 2.67, 2.67, -0.21, -0.21, 2.36, 2.36, 2.25, 2.25, 2.45, 2.45, -0.17, -0.17, 2.31, 2.32, 2.3, 2.3, 2.46, 2.45, -0.17, -0.17, 2.29, 2.29, 2.25, 2.28, 2.41, 2.42, -0.16, -0.16, 2.45, 2.64, 2.73, 2.86, 0.0, 0.0, 0.0, 0.01, 0.01, -0.01, 0.0, 0.02, -0.03, -0.02, 0.0, -0.0, 0.0, 0.01, 0.0, -0.0, 0.01, 0.01, -0.01, -0.03, 0.0, 0.02, 0.0, -0.0, 0.0, 0.01, 0.01, 0.01, -0.0, -0.03, 0.0, -0.0, 0.0, 0.01, 0.0, -0.01, -0.0, 0.04, -0.03, -0.02], "structure": {"cell_A": [[0.0, 5.168, 0.0], [-13.615, 0.0, 0.0], [0.0, 0.0, 38.4]], "symbols": "Fe Fe C C Fe Fe Fe Fe Fe Fe C C Fe Fe Fe Fe Fe Fe C C Fe Fe Fe Fe Fe Fe C C Fe Fe Fe Fe Fe Fe C C Fe Fe Fe Fe Fe Fe C C Fe Fe Fe Fe Fe Fe C C Fe Fe Fe Fe Fe Fe C C Fe Fe Fe Fe Fe Fe C C Fe Fe Fe Fe Fe Fe C C Fe Fe Fe Fe Fe Fe C C Fe Fe Fe Fe Fe Fe C C Fe Fe Fe Fe Li Pb Li Pb Li Pb Li Pb Li Pb Li Pb Li Pb Li Pb Li Pb Li Pb Li Pb Li Pb Li Pb Li Pb Li Pb Li Pb Li Pb Li Pb Li Pb Li Pb", "substrate_atoms": 96, "positions_from_the_learned_potential_A": [[-5.28, 4.97, 7.29], [-6.07, 2.39, 7.29], [-8.79, 3.23, 7.29], [-7.09, 0.65, 7.29], [-8.34, 1.68, 8.52], [-7.54, 4.26, 8.52], [-5.28, 3.49, 9.32], [-6.07, 0.91, 9.32], [-8.34, 0.2, 10.55], [-7.55, 2.78, 10.55], [-4.82, 1.94, 10.55], [-6.52, 4.52, 10.55], [-6.07, 0.91, 11.78], [-5.28, 3.49, 11.78], [-7.54, 4.26, 12.58], [-8.34, 1.68, 12.58], [-5.28, 4.97, 13.81], [-6.07, 2.39, 13.81], [-8.79, 3.23, 13.81], [-7.09, 0.65, 13.81], [-8.34, 1.68, 15.04], [-7.54, 4.26, 15.04], [-5.28, 3.49, 15.84], [-6.07, 0.91, 15.84], [-8.34, 0.2, 17.07], [-7.55, 2.78, 17.07], [-4.82, 1.94, 17.07], [-6.52, 4.52, 17.07], [-6.07, 0.91, 18.3], [-5.28, 3.49, 18.3], [-7.54, 4.26, 19.1], [-8.34, 1.68, 19.1], [-0.74, 4.97, 7.29], [-1.53, 2.39, 7.29], [-4.26, 3.23, 7.29], [-2.55, 0.65, 7.29], [-3.8, 1.68, 8.52], [-3.01, 4.26, 8.52], [-0.74, 3.49, 9.32], [-1.53, 0.91, 9.32], [-3.8, 0.2, 10.55], [-3.01, 2.78, 10.55], [-0.28, 1.94, 10.55], [-1.99, 4.52, 10.55], [-1.53, 0.91, 11.78], [-0.74, 3.49, 11.78], [-3.01, 4.26, 12.58], [-3.8, 1.68, 12.58], [-0.74, 4.97, 13.81], [-1.53, 2.39, 13.81], [-4.26, 3.23, 13.81], [-2.55, 0.65, 13.81], [-3.8, 1.68, 15.04], [-3.01, 4.26, 15.04], [-0.74, 3.49, 15.84], [-1.53, 0.91, 15.84], [-3.8, 0.2, 17.07], [-3.01, 2.78, 17.07], [-0.28, 1.94, 17.07], [-1.99, 4.52, 17.07], [-1.53, 0.91, 18.3], [-0.74, 3.49, 18.3], [-3.01, 4.26, 19.1], [-3.8, 1.68, 19.1], [-9.82, 4.97, 7.29], [-10.61, 2.39, 7.29], [-13.33, 3.23, 7.29], [-11.63, 0.65, 7.29], [-12.88, 1.68, 8.52], [-12.08, 4.26, 8.52], [-9.81, 3.49, 9.32], [-10.61, 0.91, 9.32], [-12.88, 0.2, 10.55], [-12.09, 2.78, 10.55], [-9.36, 1.94, 10.55], [-11.06, 4.52, 10.55], [-10.61, 0.91, 11.78], [-9.81, 3.49, 11.78], [-12.08, 4.26, 12.58], [-12.88, 1.68, 12.58], [-9.82, 4.97, 13.81], [-10.61, 2.39, 13.81], [-13.33, 3.23, 13.81], [-11.63, 0.65, 13.81], [-12.88, 1.68, 15.04], [-12.08, 4.26, 15.04], [-9.81, 3.49, 15.84], [-10.61, 0.91, 15.84], [-12.88, 0.2, 17.07], [-12.09, 2.78, 17.07], [-9.36, 1.94, 17.07], [-11.06, 4.52, 17.07], [-10.61, 0.91, 18.3], [-9.81, 3.49, 18.3], [-12.08, 4.26, 19.1], [-12.88, 1.68, 19.1], [-4.91, 3.0, 31.11], [-6.62, 0.42, 31.09], [-4.91, 0.42, 28.55], [-6.61, 3.01, 28.65], [-4.91, 2.99, 26.12], [-6.61, 0.41, 26.12], [-5.01, 0.07, 23.74], [-6.57, 2.72, 23.8], [-5.1, 3.16, 21.11], [-6.53, 0.6, 21.12], [-8.32, 3.0, 31.11], [-10.02, 0.42, 31.09], [-8.31, 0.42, 28.55], [-10.02, 3.01, 28.65], [-8.31, 2.99, 26.12], [-10.01, 0.41, 26.12], [-8.38, 0.12, 23.57], [-10.06, 2.64, 23.77], [-8.18, 2.96, 21.55], [-9.86, 5.08, 20.79], [-11.72, 3.0, 31.11], [-13.42, 0.42, 31.09], [-11.72, 0.42, 28.55], [-13.42, 3.01, 28.65], [-11.71, 2.99, 26.12], [-13.42, 0.41, 26.12], [-11.65, 0.02, 23.3], [-13.33, 2.61, 23.49], [-10.96, 2.48, 20.95], [-0.33, 4.94, 20.88], [-1.51, 3.0, 31.11], [-3.21, 0.42, 31.09], [-1.5, 0.42, 28.55], [-3.21, 3.01, 28.65], [-1.5, 2.99, 26.12], [-3.2, 0.41, 26.12], [-1.38, 0.02, 23.63], [-3.19, 2.69, 23.68], [-1.6, 2.46, 20.87], [-3.39, 0.34, 21.48]], "relaxed_positions_A": [[-5.28, 4.97, 7.29], [-6.07, 2.39, 7.29], [-8.79, 3.23, 7.29], [-7.09, 0.65, 7.29], [-8.34, 1.68, 8.52], [-7.54, 4.26, 8.52], [-5.28, 3.49, 9.32], [-6.07, 0.91, 9.32], [-8.34, 0.2, 10.55], [-7.55, 2.78, 10.55], [-4.82, 1.94, 10.55], [-6.52, 4.52, 10.55], [-6.07, 0.91, 11.78], [-5.28, 3.49, 11.78], [-7.54, 4.26, 12.58], [-8.34, 1.68, 12.58], [-5.28, 4.97, 13.81], [-6.07, 2.39, 13.81], [-8.79, 3.23, 13.81], [-7.09, 0.65, 13.81], [-8.34, 1.68, 15.03], [-7.55, 4.27, 15.03], [-5.26, 3.48, 15.83], [-6.06, 0.9, 15.86], [-8.31, 0.17, 17.1], [-7.53, 2.77, 17.05], [-4.76, 1.92, 17.03], [-6.52, 4.5, 17.02], [-6.03, 0.9, 18.31], [-5.2, 3.53, 18.22], [-7.4, 3.99, 19.09], [-8.3, 1.58, 19.04], [-0.74, 4.97, 7.29], [-1.53, 2.39, 7.29], [-4.26, 3.23, 7.29], [-2.55, 0.65, 7.29], [-3.8, 1.68, 8.52], [-3.01, 4.26, 8.52], [-0.74, 3.49, 9.32], [-1.53, 0.91, 9.32], [-3.8, 0.2, 10.55], [-3.01, 2.78, 10.55], [-0.28, 1.94, 10.55], [-1.99, 4.52, 10.55], [-1.53, 0.91, 11.78], [-0.74, 3.49, 11.78], [-3.01, 4.26, 12.58], [-3.8, 1.68, 12.58], [-0.74, 4.97, 13.81], [-1.53, 2.39, 13.81], [-4.26, 3.23, 13.81], [-2.55, 0.65, 13.81], [-3.79, 1.67, 15.04], [-3.01, 4.27, 15.03], [-0.73, 3.49, 15.85], [-1.52, 0.9, 15.87], [-3.75, 0.18, 17.13], [-2.96, 2.77, 17.03], [-0.3, 1.95, 17.05], [-1.93, 4.51, 17.08], [-1.53, 0.92, 18.38], [-0.68, 3.5, 18.33], [-2.87, 4.06, 19.11], [-3.75, 1.69, 19.05], [-9.82, 4.97, 7.29], [-10.61, 2.39, 7.29], [-13.33, 3.23, 7.29], [-11.63, 0.65, 7.29], [-12.88, 1.68, 8.52], [-12.08, 4.26, 8.52], [-9.81, 3.49, 9.32], [-10.61, 0.91, 9.32], [-12.88, 0.2, 10.55], [-12.09, 2.78, 10.55], [-9.36, 1.94, 10.55], [-11.06, 4.52, 10.55], [-10.61, 0.91, 11.78], [-9.81, 3.49, 11.78], [-12.08, 4.26, 12.58], [-12.88, 1.68, 12.58], [-9.82, 4.97, 13.81], [-10.61, 2.39, 13.81], [-13.33, 3.23, 13.81], [-11.63, 0.65, 13.81], [-12.87, 1.69, 15.03], [-12.08, 4.26, 15.03], [-9.81, 3.49, 15.87], [-10.61, 0.91, 15.84], [-12.88, 0.22, 17.04], [-12.1, 2.79, 17.08], [-9.3, 1.93, 17.0], [-11.07, 4.53, 17.03], [-10.6, 1.03, 18.25], [-9.75, 3.55, 18.32], [-12.01, 4.34, 18.98], [-12.95, 1.63, 19.07], [-4.97, 3.03, 31.14], [-6.67, 0.45, 31.13], [-4.96, 0.46, 28.58], [-6.67, 3.04, 28.68], [-4.96, 3.02, 26.15], [-6.66, 0.44, 26.15], [-5.04, 0.11, 23.71], [-6.62, 2.76, 23.72], [-5.15, 3.05, 20.93], [-6.56, 0.47, 21.09], [-8.37, 3.03, 31.14], [-10.07, 0.45, 31.13], [-8.37, 0.46, 28.58], [-10.07, 3.04, 28.68], [-8.36, 3.02, 26.15], [-10.07, 0.44, 26.15], [-8.44, 0.13, 23.56], [-10.12, 2.71, 23.72], [-8.34, 2.81, 21.44], [-9.89, 5.13, 20.77], [-11.77, 3.03, 31.14], [-13.48, 0.45, 31.13], [-11.77, 0.46, 28.58], [-13.48, 3.04, 28.68], [-11.77, 3.02, 26.15], [-13.47, 0.44, 26.15], [-11.74, 0.09, 23.46], [-13.41, 2.66, 23.52], [-11.19, 2.53, 20.92], [-0.2, 4.93, 20.91], [-1.56, 3.03, 31.14], [-3.27, 0.45, 31.13], [-1.56, 0.46, 28.58], [-3.26, 3.04, 28.68], [-1.56, 3.02, 26.15], [-3.26, 0.44, 26.15], [-1.42, 0.08, 23.64], [-3.24, 2.73, 23.61], [-1.52, 2.41, 20.87], [-3.36, 0.25, 21.4]], "largest_force_eV_per_A": 0.074}, "run_times": ["structure search with the learned potential PET-MAD and D3 (136 atoms): 220 s on 16 vCPUs (AMD EPYC).", "r²SCAN+rVV10 relaxation of a slab in our DFT code, 8 runs (40 to 136 atoms): 37 to 3,752 s each on 16 vCPUs (AMD EPYC).", "r²SCAN+rVV10 single point of a slab in our DFT code, 6 runs (96 to 136 atoms): 104 to 1,137 s each on 60 vCPUs (AMD EPYC, Intel Xeon).", "r²SCAN+rVV10 single point of a slab in our DFT code (40 atoms): 29 s on 16 vCPUs (AMD EPYC)."]}